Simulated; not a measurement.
{"formula": "Sr3CaZn8", "space_group": "R3m", "property": "plasma frequency and Fermi velocity", "method": {"name": "r²SCAN", "program": "The DFT code and BoltzTraP2 26.3.1", "known_error": "In our tests on 28 metals, its plasma frequencies missed the measured ones by 13% in the median and were mostly too high, most of all in the magnets Fe and FeSn, at 1.7 and 2.6 times the measured."}, "notes": ["BoltzTraP2 interpolated the bands from 1513 irreducible k-points. The sums over the Fermi surface are at 300 K, without spin–orbit coupling. The plasma frequency is Drude's, unscreened. All electrons are taken to have one mean free path λ, which isn't calculated. Correlations that make electrons heavier are left out."], "structure": {"cell": {"a": 5.682, "c": 27.869}, "sites": [["Sr", "3a", 0, 0, 0], ["Sr", "3a", 0, 0, 0.1253], ["Sr", "3a", 0, 0, 0.5011], ["Ca", "3a", 0, 0, 0.6257], ["Zn", "3a", 0, 0, 0.3114], ["Zn", "3a", 0, 0, 0.8145], ["Zn", "9b", 0.1659, 0.8341, 0.8976], ["Zn", "9b", 0.1686, 0.8314, 0.3949]], "relaxed_in": "r²SCAN", "starting_structure": "a calculated one from the Alexandria database"}, "values": {"plasma_frequency_eV": 4.96, "rms_fermi_velocity_1e5_m_per_s": 5.82, "resistivity_times_mean_free_path_1e-16_ohm_m2": 12.6, "lowest_plasma_frequency_eV": 4.86, "highest_plasma_frequency_eV": 5.01, "resistivity_times_mean_free_path_along_best_axis_1e-16_ohm_m2": 12.3, "resistivity_times_mean_free_path_along_worst_axis_1e-16_ohm_m2": 13.2}, "ground_state": {"method": "r²SCAN", "program": "dft", "energy_above_hull_meV_per_atom": 78, "magnetic_order": "none"}, "notes_on_the_results": {"notes": ["The plasma frequency is 5.01 eV in the ab plane and 4.86 along c, with a root mean square of 4.96. On their own k-mesh, these sums have 0.60 states per eV and atom at the Fermi level.", "The resistivity times λ is 12.3 × 10⁻¹⁶ Ω m² in the ab plane and 13.2 along c, with a harmonic mean of 12.6."]}, "run_times": {"this_property": ["r²SCAN single point with band energies (12 atoms, 196 k-points, bands at 35 k-points): 57 s on 4 vCPUs (Intel Xeon).", "r²SCAN single point with band energies, 8 runs (12 atoms, 196 k-points): from 23 s (bands at 213 k-points) to 81 s (bands at 1,513 k-points) on 16 vCPUs, summing to 5.5 min.", "BoltzTraP2, band interpolation and Boltzmann transport, 5 runs (12 atoms, 9 bands): from 5 s (35 irreducible k-points) to 21 s (1,513 irreducible k-points) on 4 vCPUs (AMD EPYC), summing to 47 s.", "Together these used 95 vCPU-minutes."]}}